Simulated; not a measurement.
{"formula": "La6NiAg2", "space_group": "P2_1/c", "property": "orbital make-up of the electronic states", "method": {"name": "r²SCAN, with Löwdin's projections of the states", "program": "our DFT code", "known_error": "In our tests on 61 crystals, our DFT code and VASP agreed within 0.05 eV on a centre and 1 point on a share nine times in ten, but another choice of orbitals often changes a share by 10 to 60% of itself, and typically moves a centre by 0.1 eV, or by 0.3 for an early metal's d and 0.7 for a metal's p."}, "notes": ["Our DFT code projects the states on free atoms' orbitals, made orthogonal by Löwdin's method, and our own script averages over energy, so counts and shares are approximate.", "A shell's centre is the mean energy of the middle 80% of its filled states, over all its element's atoms, and its marks are the means around their 10% and 90% points. Its count includes its share of the bonds, so a formally empty shell has one too.", "Energies are from the Fermi level, and states are counted down to −12 eV, or −17 for La 5d. A shell may have gaps between its marks, so its centre is a mean and needn't be a level. Weight in a distant band can pull a mark far out, and the centre too.", "Densities of states are of both spins, and are converged to about 5%, except beside narrow peaks and in dips. Those at the Fermi level are averaged over about 0.1 eV, so beside a steep edge they take in its tail.", "The rest of the states lies in shells that aren't named, such as most elements' outer s, or in no orbital, as between the atoms. Most metals' empty p shells aren't projected on, so their neighbours' counts and shares take in part of that weight.", "The d shell of La is wide enough to take in part of the neighbours' states, so its weight in the filled states and at the Fermi level can be too high.", "The f shell of La is empty in the free atom, so its count is mixed in from other states, and its weight in the filled states and at the Fermi level depends much on the projection."], "caution": "The crystal's structure or ground state is in some doubt; see the notes after the results.", "values": {"filled_shells": {"La 5d": {"electrons_per_atom": 2.2, "centre_eV": -1.28, "lower_mark_eV": -3.4, "upper_mark_eV": -0.2}, "La 4f": {"electrons_per_atom": 0.1, "centre_eV": -1.2, "lower_mark_eV": -3.8, "upper_mark_eV": -0.1}, "Ni 3d": {"electrons_per_atom": 8.8, "centre_eV": -2.53, "lower_mark_eV": -2.7, "upper_mark_eV": -2.1}, "Ag 4d": {"electrons_per_atom": 9.7, "centre_eV": -5.27, "lower_mark_eV": -5.4, "upper_mark_eV": -5.2}}, "states_at_the_fermi_level_per_eV_per_atom": 1.14, "mean_states_per_eV_per_atom_in_ranges_from_the_fermi_level": {"−1.5 to 0 eV": 0.91, "−0.3 to 0 eV": 1.17, "0 to 0.3 eV": 1.15, "0 to 1.5 eV": 1.55}, "shares_at_the_fermi_level_percent": {"La 5d": 75, "La 4f": 7, "Ni 3d": 2, "Ag 4d": 1, "the rest": 15}, "states_at_the_fermi_level_per_eV_per_atom_of_its_element": {"La 5d": 1.27, "La 4f": 0.12, "Ni 3d": 0.23, "Ag 4d": 0.052}}, "structure": {"cell": {"a": 6.921, "b": 7.677, "c": 12.415, "beta": 119.63}, "sites": [["La", "4e", 0.1213, 0.0221, 0.2549], ["La", "4e", 0.2249, 0.6744, 0.0521], ["La", "4e", 0.3686, 0.1894, 0.055], ["Ni", "2a", 0, 0, 0], ["Ag", "4e", 0.3288, 0.1054, 0.7656]], "relaxed_in": "r²SCAN", "starting_structure": "a calculated one from the Alexandria database"}, "ground_state": {"method": "r²SCAN", "program": "our DFT code", "energy_above_hull_meV_per_atom": 56, "magnetic_order": "ferromagnetic", "kind_of_order_is_decided_in_this_method": false}, "notes_on_the_results": {"notes": ["Within 1.5 eV of the Fermi level the density of states, per eV and atom and averaged over about 0.1 eV, is highest (1.83) at the upper end of that range. Within 1.5 eV of the Fermi level it is lowest (0.66) at −0.95 eV.", "The remaining notes are on the crystal's structure and ground state.", "The magnetic order is undecided, since the lowest states are too close to rank with confidence. DFT often gives a metal weak moments that the real one lacks, so this one's may not be real."]}, "run_times": {"this_property": ["Our DFT code, r²SCAN single point with density of states, 2 runs (18 atoms, 100 k-points, 540-point k-mesh for the density of states, spin-polarised): 17 to 32 min each on 16 vCPUs (Intel Xeon)."]}}